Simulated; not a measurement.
{"formula": "Sr3W2O9", "space_group": "R-3c", "property": "infrared spectrum", "method": {"name": "r²SCAN, from the harmonic vibrations at Γ and the Born charges", "program": "dft", "known_error": "In our tests of r²SCAN on 200 measured infrared and Raman lines of 41 crystals, half of the frequencies were within 1.6% and nine in ten within 7%, soft ones worst, but no intensity was compared with a measurement."}, "notes": ["By symmetry, the optical modes are 6A1g + 14Eg, seen in Raman spectra alone; 7A2u + 13Eu, seen in infrared spectra alone; and 6A1u + 8A2g, seen in neither.", "Only a few kinds of bond are examined in naming a mode's motion, so it may also stretch others.", "The lines are at their harmonic, transverse frequencies, and a negative one is imaginary. Stability away from Γ wasn't calculated. Intensities are areas, averaged over directions and for a mole of the formula as it's written. A relative one has the largest as 100, and is null where symmetry forbids the line. Brackets give the direction of the field that is absorbed. Only the main shares of the kinetic energy are given.", "The values leave out spin–orbit coupling.", "The remaining notes are on the crystal's structure and ground state.", "In a wide-gap oxide of Ti, V, Nb, Ta, Mo or W, the gap in r²SCAN is typically 0 to 15% below the measured edge of absorption, by our tests."], "caution": "Some of these results are doubtful; see the notes after them.", "values": {"infrared_active_lines": 20, "strongest_line_cm-1": null, "as_calculated_for_the_unstable_structure": {"strongest_line_cm-1": 764, "its_intensity_km_per_mol": 2707, "total_intensity_km_per_mol": 9651, "highest_polar_longitudinal_frequency_cm-1": 867, "lines": [{"frequency_cm-1": -106, "symmetry": "A2g", "relative_intensity": null, "raman_active": false, "kinetic_energy": "O 100%", "motion": "turns W₂O₉ groups"}, {"frequency_cm-1": 53, "symmetry": "A2u (∥ c)", "relative_intensity": 7, "raman_active": false, "kinetic_energy": "Sr 68%, W 26%"}, {"frequency_cm-1": 58, "symmetry": "Eg", "relative_intensity": null, "raman_active": true, "kinetic_energy": "Sr 73%, W 25%"}, {"frequency_cm-1": 59, "symmetry": "Eg", "relative_intensity": null, "raman_active": true, "kinetic_energy": "Sr 60%, W 34%"}, {"frequency_cm-1": 70, "symmetry": "A2g", "relative_intensity": null, "raman_active": false, "kinetic_energy": "Sr 49%, W 43%"}, {"frequency_cm-1": 72, "symmetry": "Eu (⊥ c)", "relative_intensity": 0, "raman_active": false, "kinetic_energy": "Sr 47%, W 47%"}, {"frequency_cm-1": 75, "symmetry": "Eu (⊥ c)", "relative_intensity": 0, "raman_active": false, "kinetic_energy": "Sr 97%"}, {"frequency_cm-1": 99, "symmetry": "A1g", "relative_intensity": null, "raman_active": true, "kinetic_energy": "Sr 94%"}, {"frequency_cm-1": 101, "symmetry": "Eg", "relative_intensity": null, "raman_active": true, "kinetic_energy": "W 68%, O 25%", "motion": "shifts W₂O₉ groups"}, {"frequency_cm-1": 104, "symmetry": "A2u (∥ c)", "relative_intensity": 3, "raman_active": false, "kinetic_energy": "Sr 96%"}, {"frequency_cm-1": 105, "symmetry": "A2g", "relative_intensity": null, "raman_active": false, "kinetic_energy": "Sr 51%, W 40%"}, {"frequency_cm-1": 111, "symmetry": "Eu (⊥ c)", "relative_intensity": 46, "raman_active": false, "kinetic_energy": "Sr 62%, O 20%, W 17%"}, {"frequency_cm-1": 123, "symmetry": "Eg", "relative_intensity": null, "raman_active": true, "kinetic_energy": "Sr 98%"}, {"frequency_cm-1": 125, "symmetry": "Eu (⊥ c)", "relative_intensity": 2, "raman_active": false, "kinetic_energy": "O 54%, W 28%, Sr 18%", "motion": "turns W₂O₉ groups"}, {"frequency_cm-1": 128, "symmetry": "A2g", "relative_intensity": null, "raman_active": false, "kinetic_energy": "Sr 96%"}, {"frequency_cm-1": 137, "symmetry": "A1u", "relative_intensity": null, "raman_active": false, "kinetic_energy": "Sr 90%"}, {"frequency_cm-1": 142, "symmetry": "Eg", "relative_intensity": null, "raman_active": true, "kinetic_energy": "Sr 51%, W 30%, O 19%"}, {"frequency_cm-1": 144, "symmetry": "A2u (∥ c)", "relative_intensity": 0, "raman_active": false, "kinetic_energy": "O 99%", "motion": "turns W₂O₉ groups"}, {"frequency_cm-1": 152, "symmetry": "Eu (⊥ c)", "relative_intensity": 0, "raman_active": false, "kinetic_energy": "O 46%, Sr 39%, W 15%"}, {"frequency_cm-1": 182, "symmetry": "A1g", "relative_intensity": null, "raman_active": true, "kinetic_energy": "O 97%", "motion": "bends W₂O₉ groups"}, {"frequency_cm-1": 183, "symmetry": "Eg", "relative_intensity": null, "raman_active": true, "kinetic_energy": "O 88%"}, {"frequency_cm-1": 210, "symmetry": "A1u", "relative_intensity": null, "raman_active": false, "kinetic_energy": "W 79%, O 20%", "motion": "bends W₂O₉ groups"}, {"frequency_cm-1": 214, "symmetry": "A2u (∥ c)", "relative_intensity": 0, "raman_active": false, "kinetic_energy": "O 100%", "motion": "bends W₂O₉ groups"}, {"frequency_cm-1": 214, "symmetry": "Eg", "relative_intensity": null, "raman_active": true, "kinetic_energy": "O 97%", "motion": "bends W₂O₉ groups"}, {"frequency_cm-1": 229, "symmetry": "A1g", "relative_intensity": null, "raman_active": true, "kinetic_energy": "W 85%", "motion": "bends W₂O₉ groups"}, {"frequency_cm-1": 238, "symmetry": "A1u", "relative_intensity": null, "raman_active": false, "kinetic_energy": "O 92%", "motion": "bends W₂O₉ groups"}, {"frequency_cm-1": 248, "symmetry": "Eu (⊥ c)", "relative_intensity": 4, "raman_active": false, "kinetic_energy": "O 98%", "motion": "bends W₂O₉ groups"}, {"frequency_cm-1": 257, "symmetry": "A2g", "relative_intensity": null, "raman_active": false, "kinetic_energy": "O 99%", "motion": "bends W₂O₉ groups"}, {"frequency_cm-1": 294, "symmetry": "A2u (∥ c)", "relative_intensity": 35, "raman_active": false, "kinetic_energy": "O 83%, W 17%", "motion": "bends W₂O₉ groups"}, {"frequency_cm-1": 297, "symmetry": "Eg", "relative_intensity": null, "raman_active": true, "kinetic_energy": "O 96%", "motion": "bends W₂O₉ groups"}, {"frequency_cm-1": 323, "symmetry": "Eg", "relative_intensity": null, "raman_active": true, "kinetic_energy": "O 95%", "motion": "bends W₂O₉ groups"}, {"frequency_cm-1": 325, "symmetry": "A1u", "relative_intensity": null, "raman_active": false, "kinetic_energy": "O 84%", "motion": "bends W₂O₉ groups"}, {"frequency_cm-1": 330, "symmetry": "Eu (⊥ c)", "relative_intensity": 7, "raman_active": false, "kinetic_energy": "O 88%", "motion": "bends W₂O₉ groups"}, {"frequency_cm-1": 340, "symmetry": "Eu (⊥ c)", "relative_intensity": 10, "raman_active": false, "kinetic_energy": "O 94%", "motion": "bends W₂O₉ groups"}, {"frequency_cm-1": 384, "symmetry": "A1g", "relative_intensity": null, "raman_active": true, "kinetic_energy": "O 94%", "motion": "bends W₂O₉ groups"}, {"frequency_cm-1": 393, "symmetry": "A2g", "relative_intensity": null, "raman_active": false, "kinetic_energy": "O 93%", "motion": "bends W₂O₉ groups"}, {"frequency_cm-1": 403, "symmetry": "Eu (⊥ c)", "relative_intensity": 45, "raman_active": false, "kinetic_energy": "O 91%", "motion": "bends W₂O₉ groups"}, {"frequency_cm-1": 426, "symmetry": "Eg", "relative_intensity": null, "raman_active": true, "kinetic_energy": "O 91%", "motion": "bends W₂O₉ groups"}, {"frequency_cm-1": 500, "symmetry": "Eu (⊥ c)", "relative_intensity": 4, "raman_active": false, "kinetic_energy": "O 100%", "motion": "stretches W–O"}, {"frequency_cm-1": 505, "symmetry": "Eg", "relative_intensity": null, "raman_active": true, "kinetic_energy": "O 99%", "motion": "stretches W–O"}, {"frequency_cm-1": 508, "symmetry": "Eu (⊥ c)", "relative_intensity": 3, "raman_active": false, "kinetic_energy": "O 99%", "motion": "stretches W–O antisymmetrically"}, {"frequency_cm-1": 517, "symmetry": "Eg", "relative_intensity": null, "raman_active": true, "kinetic_energy": "O 99%", "motion": "stretches W–O antisymmetrically"}, {"frequency_cm-1": 522, "symmetry": "A2u (∥ c)", "relative_intensity": 63, "raman_active": false, "kinetic_energy": "O 92%", "motion": "stretches W–O"}, {"frequency_cm-1": 547, "symmetry": "A2g", "relative_intensity": null, "raman_active": false, "kinetic_energy": "O 88%", "motion": "stretches W–O"}, {"frequency_cm-1": 588, "symmetry": "A1g", "relative_intensity": null, "raman_active": true, "kinetic_energy": "O 96%", "motion": "stretches W–O symmetrically"}, {"frequency_cm-1": 606, "symmetry": "A1u", "relative_intensity": null, "raman_active": false, "kinetic_energy": "O 97%", "motion": "stretches W–O symmetrically"}, {"frequency_cm-1": 748, "symmetry": "Eg", "relative_intensity": null, "raman_active": true, "kinetic_energy": "O 90%", "motion": "stretches W–O antisymmetrically"}, {"frequency_cm-1": 764, "symmetry": "Eu (⊥ c)", "relative_intensity": 100, "raman_active": false, "kinetic_energy": "O 90%", "motion": "stretches W–O antisymmetrically"}, {"frequency_cm-1": 799, "symmetry": "Eg", "relative_intensity": null, "raman_active": true, "kinetic_energy": "O 91%", "motion": "stretches W–O antisymmetrically"}, {"frequency_cm-1": 812, "symmetry": "Eu (⊥ c)", "relative_intensity": 14, "raman_active": false, "kinetic_energy": "O 92%", "motion": "stretches W–O antisymmetrically"}, {"frequency_cm-1": 841, "symmetry": "A2u (∥ c)", "relative_intensity": 14, "raman_active": false, "kinetic_energy": "O 99%", "motion": "stretches W–O symmetrically"}, {"frequency_cm-1": 846, "symmetry": "A2g", "relative_intensity": null, "raman_active": false, "kinetic_energy": "O 99%", "motion": "stretches W–O symmetrically"}, {"frequency_cm-1": 875, "symmetry": "A1g", "relative_intensity": null, "raman_active": true, "kinetic_energy": "O 98%", "motion": "stretches W–O symmetrically"}, {"frequency_cm-1": 881, "symmetry": "A1u", "relative_intensity": null, "raman_active": false, "kinetic_energy": "O 98%", "motion": "stretches W–O symmetrically"}]}}, "structure": {"cell": {"a": 9.769, "c": 13.559}, "sites": [["Sr", "18e", 0.3253, 0, 0.25], ["W", "12c", 0, 0, 0.1424], ["O", "18e", 0.8493, 0, 0.25], ["O", "36f", 0.005, 0.1706, 0.4132]], "relaxed_in": "r²SCAN", "starting_structure": "a calculated one from the Materials Project"}, "ground_state": {"method": "r²SCAN", "program": "dft", "energy_above_hull_meV_per_atom": 70, "magnetic_order": "none"}, "notes_on_the_results": {"notes": ["No line or strength counts as a value, since the structure is unstable.", "The Born charges, as means over directions and each element's atoms, are 2.74 for Sr, 5.04 for W and −2.03 for O. A line's dipole needn't follow from the mean Born charges, since their principal values run from −3.33 to −1.19 for O.", "An imaginary frequency means that in r²SCAN the crystal would distort along that vibration. Moving the atoms along the vibration at 106i cm⁻¹ would lower the space group to R-3."]}, "run_times": {"this_property": ["r²SCAN DFPT Γ-point phonons, permittivity and Born charges with their ground state (28 atoms, 32 k-points, further k-points of its own for the field's response): 66 s on 16 vCPUs (AMD EPYC)."]}}